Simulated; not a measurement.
{"formula": "Na6SnCl8", "space_group": "Fm-3m", "property": "spin–orbit splittings at the band edges", "method": {"name": "r²SCAN with spin–orbit coupling", "program": "dft", "known_error": "In our tests on 11 semiconductors with no atom heavier than tellurium, r²SCAN's split-off energies were typically 5% under the measured ones (in Carrier and Wei, arXiv:cond-mat/0403409), while its gaps are usually too narrow, and its spin splittings have had only one test against measurement (Sakano et al., arXiv:1205.3005)."}, "notes": ["The bands, and so the gap, were made self-consistent with spin–orbit coupling, with no atom moved.", "The crystal has an inversion, which with time reversal keeps every level twofold, so no band's spins are split.", "Coordinates of k are in the reciprocal axes of the conventional cell.", "The remaining notes are on the crystal's structure and ground state.", "The gap of a halide in r²SCAN+rVV10 is typically 25 to 35% too narrow, by our tests."], "caution": "Some of these results are doubtful; see the notes after them.", "structure": {"cell": {"a": 11.228}, "sites": [["Na", "24d", 0, 0.25, 0.25], ["Sn", "4a", 0, 0, 0], ["Cl", "8c", 0.25, 0.25, 0.25], ["Cl", "24e", 0.2509, 0, 0]], "relaxed_in": "r²SCAN+rVV10", "starting_structure": "a calculated one from the Alexandria database"}, "values": {"r²SCAN_gap_without_the_coupling_eV": 3.8, "r²SCAN_gap_with_the_coupling_eV": 3.72, "valence_top_at": "near k = (1, 0.33, 0)", "conduction_bottom_at": "Γ", "valence_spin_splitting_meV": 0, "valence_spin_splitting_coefficient_α_eV_Å": 0, "conduction_spin_splitting_meV": 0, "conduction_spin_splitting_coefficient_α_eV_Å": 0}, "ground_state": {"method": "r²SCAN+rVV10", "program": "dft", "energy_above_hull_meV_per_atom": 28, "magnetic_order": "none"}, "notes_on_the_results": {"notes": ["Without the coupling, the conduction edge at L has three levels within 730 meV. With it, the second pair of levels there lies 695 meV higher than the first, and the third 935 meV higher. The closest fit to one threefold level has a split-off energy of 430 meV. That doesn't count as a value, since levels so far apart may be unrelated, and fit by chance.", "Without the coupling, the valence edge isn't a threefold level that lies clear of the other bands, so it gets no split-off energy."]}, "run_times": {"this_property": ["r²SCAN single point, 2 runs (15 atoms): 4 s (3×3×3 k-mesh) and 10 s (5×5×5 k-mesh) on 4 vCPUs.", "r²SCAN single point with band energies, 2 runs (15 atoms, 3×3×3 k-mesh): 10 s (bands at 13 k-points) and 13 s (bands at 22 k-points) on 4 vCPUs.", "r²SCAN+SOC single point with band energies (15 atoms, 3×3×3 k-mesh, with a search for the band edges over many further k-points): 4 s on 16 vCPUs (AMD EPYC).", "Together these used 3.5 vCPU-minutes."]}}